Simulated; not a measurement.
{"formula": "InSe3", "space_group": "P1", "property": "doping limits", "method": {"name": "r²SCAN+rVV10 supercells of the charged native defects, at one k-point, corrected for their size, and set against HSE06's band edges", "program": "VASP 6.6.1, with our DFT code for the band edges and the permittivity, and pydefect 0.10.1 for the correction", "known_error": "Where two crystals' limits differed by 0.75 eV or more, the one with the lower value had reached the higher measured carrier density in 26 of 26 p-type pairs, mostly against three oxides, and 36 of 47 n-type ones, and in wide gaps the limits can be too hopeful by 0.7 eV or more."}, "notes": ["A limit is the Fermi level at which the first of these native defects costs nothing, and says nothing of whether a dopant dissolves or is shallow."], "caution": "Some of these results are doubtful; see the notes after them.", "values": {"host_band_gap_eV": 1.4, "p_type_limit_above_valence_band_eV": null, "n_type_limit_below_conduction_band_eV": 0.46, "growth_for_these_limits": "the best for each doping"}, "structure": {"cell": {"a": 4.102, "b": 7.622, "c": 8.078, "alpha": 67.22, "beta": 84, "gamma": 81}, "sites": [["In", "1a", 0, 0, 0], ["In", "1a", 0.4339, 0.4613, 0.7293], ["Se", "1a", 0.2597, 0.8247, 0.5396], ["Se", "1a", 0.4144, 0.5359, 0.2465], ["Se", "1a", 0.4706, 0.2672, 0.5252], ["Se", "1a", 0.5559, 0.9015, 0.8641], ["Se", "1a", 0.9059, 0.3609, 0.9621], ["Se", "1a", 0.9793, 0.7258, 0.347]], "relaxed_in": "r²SCAN+rVV10", "starting_structure": "a calculated one from the Alexandria database"}, "ground_state": {"method": "r²SCAN+rVV10", "program": "our DFT code", "energy_above_hull_meV_per_atom": 85, "magnetic_order": "none"}, "notes_on_the_results": {"notes": ["The limits are from vacancies of In and Se; the vacancy of a whole Se₄ group; interstitial In and Se; the antisites In on Se and Se on In. Of the sites of Se, only three were calculated. Net charges are in brackets, with any spin. The elements' usual charges are no guide here, so each is taken with its electrons paired at growing charges of both signs, up to one that is too great for it, and beyond 4 only as far as its ions' full charges lead. Unpaired electrons are tried where one of those states has a level for them. A listed state needn't be the defect's stable one anywhere in the gap, and at a high charge may include carriers that the host traps beside it. A defect that rebuilds its bonds in a way that wasn't calculated may cost less, which would make a limit too hopeful. No group was calculated as an interstitial. The supercell has 48 atoms, and its images lie 10.9 Å apart. There, at one mean-value k-point, away from Γ, VASP relaxed 131 defect structures with PBEsol, and then, with r²SCAN+rVV10, each defect's best at each charge that it held. A relaxation stops, often at its first step in the second functional, once it is predicted to gain under 4 meV more in the first or 8 meV in the second, and that gain is counted. One that runs out of steps may have up to 50 meV left. The size correction (after Kumagai and Oba) uses a static permittivity of 8.7 to 19.7 by axis.", "Aligned by the mean electrostatic potential, HSE06's valence-band top lies 0.29 eV below r²SCAN+rVV10's, and its conduction-band bottom 0.21 eV above r²SCAN+rVV10's, whose gap is 0.90 eV with the supercell's settings. The chemical potentials are bounded by the crystal's competing phases, calculated in our DFT code with r²SCAN+rVV10 at 0 K. Any lower form of its own formula is ignored. These energies put the crystal 85 meV per atom above its competing phases of other formulas, so it is taken as level with them, which narrows the chemical potentials' range or fixes them. No growth is in equilibrium with so unstable a crystal. Its own atoms' chemical potentials are on average 0.09 eV higher than those that are used, and one element's may be many times that, which could shift a limit either way.", "p-type limit: not settled, since the atoms didn't settle around the In vacancy (+) and the whole cell rearranged around the In vacancy (3+), one form of interstitial Se (4+), one form of In on Se (5+) and one form of Se on In (3+), which might pin first. The structures that did settle put it at −0.08 eV or more, counted from the valence-band top into the gap. Only with the Fermi level at that value would the Se vacancy (2+) cost nothing. This is with chemical potentials, counted from the elements at 0 K, of −1.69 eV for In and 0.00 eV for Se, in equilibrium with elemental Se and solid In₂Se₃ (structure by analogy).", "In that growth, with the Fermi level at the valence-band top, the formation energies, in the order in which the donors would pin it, are 0.15 eV for the Se vacancy (2+), 0.30 eV for interstitial In (3+), 0.75 eV for the Se vacancy (4+), 0.60 eV for the Se vacancy (3+, spin 1/2), 0.25 eV for the Se vacancy (+, spin 1/2), 1.45 eV for Se on In (3+), 0.97 eV for Se on In (2+, spin 1/2), 1.00 eV for interstitial Se (2+), 2.39 eV for interstitial Se (4+), 3.10 eV for In on Se (5+), 1.26 eV for interstitial In (2+, spin 1/2), 2.90 eV for In on Se (4+, spin 1/2), 2.80 eV for In on Se (3+), 1.03 eV for interstitial In (+), 2.21 eV for In on Se (2+, spin 1/2), 1.31 eV for Se on In (+) and 1.88 eV for In on Se (+). Where a defect costs more at a greater charge, by these energies it never takes that charge with the Fermi level in the gap. Around the Se vacancy (2+), one In atom nearby moves 1.9 Å away from the site, and then has 5 Se at 2.62 to 2.90 Å, and two Se have formed a bond of 2.36 Å.", "n-type limit: 0.46 eV, counted from the conduction-band bottom into the gap. With the Fermi level there, the In vacancy (3−) costs nothing. This is with chemical potentials, counted from the elements at 0 K, of −1.68 eV for In and 0.00 eV for Se, in equilibrium with elemental Se and solid In₂Se₃ (structure by analogy). The limit depends on how stable solid In₂Se₃ really is, for which only a predicted structure was used.", "In that growth, with the Fermi level at the conduction-band bottom, the formation energies, in the order in which the acceptors would pin it, are −1.39 eV for the In vacancy (3−), −0.73 eV for Se on In (3−), −0.48 eV for the In vacancy (2−, spin 1/2), −0.44 eV for the Se vacancy (2−), −0.22 eV for Se on In (−), −0.42 eV for Se on In (2−, spin 1/2), −0.31 eV for the Se vacancy (3−, spin 1/2), −0.16 eV for interstitial Se (2−), −0.26 eV for the Se vacancy (4−), −0.03 eV for the In vacancy (−), −0.11 eV for Se on In (5−), 0.29 eV for interstitial Se (4−), 0.62 eV for In on Se (3−), 0.24 eV for interstitial Se (−, spin 1/2), 0.61 eV for In on Se (2−, spin 1/2), 1.38 eV for the Se₄ vacancy (4−), 0.40 eV for the Se vacancy (−, spin 1/2), 1.21 eV for the Se₄ vacancy (3−, spin 1/2), 1.00 eV for the Se₄ vacancy (2−), 0.68 eV for In on Se (−), 1.54 eV for the Se₄ vacancy (−, spin 1/2) and 1.64 eV for interstitial In (−). Where a defect costs more at a greater charge, by these energies it never takes that charge with the Fermi level in the gap. For interstitial In (3−) there is only a rough estimate from PBEsol, by which it would pin the Fermi level later. Around the In vacancy (3−), its 4 nearest Se (at first 2.56 to 2.77 Å away) move by up to 0.1 Å outwards and 0.4 Å inwards, and two Se have formed a bond of 2.57 Å.", "The Se₄ vacancy (2+), interstitial Se (+) and interstitial Se (3+) are left out, since each doesn't hold that charge here, and takes electrons from the valence band or from distant atoms. Whether a defect holds a charge was tested only in PBEsol or r²SCAN, so a state that is left out might be held with the Fermi level between r²SCAN's band edge and HSE06's. A hole or an electron in a wide orbital that is made of a band's own states is taken to move with that band's edge from r²SCAN to HSE06. The formation energies above include that change, which is 0.29 eV for the Se vacancy (3+, spin 1/2), 0.21 eV for interstitial In (2+, spin 1/2), 0.59 eV for interstitial Se (2+), 0.59 eV for interstitial Se (4+), 0.59 eV for In on Se (+), 1.17 eV for In on Se (3+), 0.59 eV for In on Se (5+), 0.88 eV for In on Se (2+, spin 1/2), 0.59 eV for In on Se (4+, spin 1/2), 0.59 eV for Se on In (+), 0.59 eV for Se on In (3+) and 0.29 eV for Se on In (2+, spin 1/2).", "The remaining notes are on the crystal's structure and ground state.", "Another structure of this formula, one from Alexandria in space group P1 too but with its atoms arranged differently, lies 22 meV per atom below the crystal.", "At its size, the gap in r²SCAN+rVV10 is typically 20 to 40% too narrow, by our tests, and can be under half the real one."]}, "run_times": {"this_property": ["Our DFT code, r²SCAN single point (8 atoms, 48 k-points): 16 s on 4 vCPUs (AMD EPYC).", "Our DFT code, r²SCAN single point (8 atoms, 180 k-points): 14 s on 16 vCPUs (AMD EPYC).", "Our DFT code, r²SCAN single point with band energies (8 atoms, 96 k-points, bands at 298 k-points): 22 s on 16 vCPUs (AMD EPYC).", "Our DFT code, r²SCAN single point with band energies (8 atoms, 96 k-points, bands at 22 k-points): 32 s on 4 vCPUs (AMD EPYC).", "Our DFT code, HSE06 single point with band energies (8 atoms, 72 k-points, bands at 5 k-points): 6.3 min on 16 vCPUs (Intel Xeon).", "Our DFT code, r²SCAN single point with band energies (8 atoms, 96 k-points, bands at 4 k-points): 28 s on 4 vCPUs (Intel Xeon).", "Our DFT code, r²SCAN DFPT Γ-point phonons, permittivity and Born charges with their ground state (8 atoms, 96 k-points, further k-points of its own for the field's response): 4.1 min on 16 vCPUs (Intel Xeon).", "pydefect, finite-size charge corrections, 170 runs: 2 to 4 s each on 4 vCPUs, summing to 6.4 min.", "Its runs, timed or not, include those on the perfect crystal, and any on an element, but not those behind its hull of competing phases."]}}